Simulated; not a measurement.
{"property": "hyperfine couplings of a paramagnetic defect, as ESR and ENDOR would see them", "host": "silicon", "formula": "Si", "defect": "an interstitial Co", "symbol": "Co_i", "charge": 1, "spin_S": "1", "method": "Every coupling is calculated by DFT, and not measured, in the plane-wave PAW program VASP 6.6.1 (a patched build), with the tensors as in Szász, Hornos, Marsman and Gali (Phys. Rev. B 88, 075202). Each is under its method's name: the screened hybrid HSE06; DD-PBE0, an unscreened hybrid with a share of 1/ε∞ = 0.089 of exact exchange (with ε∞ from HSE06 in our DFT code); the meta-GGA r²SCAN; or the GGA PBEsol. With less exact exchange a trapped carrier tends to spread further. The cell has 216 sites, on r²SCAN's lattice from our DFT code, with the Γ point alone, a cutoff of 400 eV and the PAW files Co_pv and Si_GW. The starting structure and the spin came from an earlier search over sites, shapes and spins, in r²SCAN and HSE06 in our DFT code. HSE06 relaxed it at that spin, aiming at forces under 0.05 eV/Å. Each method was then made self-consistent at that one structure and spin, from HSE06's orbitals. To show the one k-point's error, which is probably smaller in the hybrids, PBEsol was also run on a 2×2×2 Monkhorst–Pack mesh. The contact term includes VASP's perturbative term for the core's polarisation at Co, which VASP finds with a GGA's potential in every method. It leaves out the frozen core's polarisation at Si. No zero-field splitting is given, since this method can't give one for spins on heavier atoms or on separate anions. The calculation is scalar-relativistic, with no spin–orbit coupling, and so has no g shift and no orbital term. It has no vibrations either. Nuclear spins, moments and abundances are from EasySpin's table, after Stone (IAEA INDC(NDS)-0658 and 0650).", "lab_check": "For transition-metal guests' own nuclei, the method missed its check against 28 measured couplings: HSE06's median error in a coupling's size was 39%, with 8 within 30%. DD-PBE0's was 39%, r²SCAN's 51% and PBEsol's 48%. Even the 16 d³ and d⁵ ions of V to Fe, which have little orbital moment, were all too small in size in HSE06, by 30 to 57%. The 5 d⁷ and d⁸ ions of Co, Ni and Cu, whose orbital term is left out, were all too large, by 15 to 216%. For nuclei other than transition-metal guests' own, the method passed its check against 73 measured couplings of 45 centres: HSE06's median error in a coupling's size was 7%, with 65 within 30%. DD-PBE0's was 7%, r²SCAN's 10% and PBEsol's 19%. HSE06's median error in 16 measured quadrupole couplings' sizes was 8%, and 58 of 71 centres had the point group of their source's model. Signs weren't checked, and many of the measured values were read from abstracts or from others' tables. Another 8 measured centres have no finished calculation.", "known_error": "In tests in HSE06 on a few centres, the largest coupling of the atom with the most spin changed by up to 7% in a cell twice as large (5 centres, in SiC, AlN, Si₃N₄ and HfO₂), by up to 3% with a higher cutoff and finer grids (9 centres), and by under 1% when relaxed further (10). In the first two of those tests, weaker couplings changed by up to 11% and 6%. All of those were at the Γ point. For five more centres in smaller cells of InGaZnO₄, In₂O₃ and ZnO, three of them at a mean-value point, the higher cutoff and finer grids changed none by over 4%. In narrower gaps the spin reaches further, and the errors are larger: for Se⁺ in Si, in PBEsol, 512 sites on a mesh changed the nearest Si's coupling by about 20%, and a weaker one by over a factor of two. Each PAW file was tested on a few small radicals or free ions, against all-electron X2C in PySCF in the same functional, with the coupling's operator by our own code. Each isotope below has VASP's error in a for the worst test with s-like spin, and for the worst with pure p or d spin, whose a comes from polarisation alone, where there was such a test. Those errors are percentages of the all-electron HSE06 value, and a positive one lies on the side away from zero. With p or d spin, much of r²SCAN's and PBEsol's difference from HSE06 in a is this error in the core's treatment, so b and the atoms' spins compare the functionals more fairly. The field gradients weren't tested in that way. Quadrupole couplings of B, Zn, Ga, Ge and In may be somewhat off. Searching 61 defects again, with three times the random moves, found a lower state at 7 of their 183 stable charges (4%).", "definitions": "Couplings are for H = S·A·I, with the state's whole spin S, and include the sign of the isotope's magnetic moment. The isotropic part a is the contact term. The axial part b is half of the dipolar principal value of largest size, so an axial tensor has a + 2b along its axis and a − b across it. At g = 2, 28.0 MHz splits a line by 1 mT. Vzz is the electric field gradient's principal value of largest size, and η is |Vxx − Vyy|/|Vzz|. In the methods other than HSE06, b and Vzz are from the principal values whose axes lie nearest to HSE06's. An atom's spin is the net spin, in electrons, of all the space that is nearer to it than to any other atom, so a vacancy's is shared among its neighbours. The parts by angular momentum are those within its PAW sphere, which misses much of a diffuse orbital and can take in some of a neighbour's. Places are in Å from the defect's middle. They and the axes are in the Cartesian frame of the primitive cell below. A small v is a vacancy.", "notes": ["Spin lies in the d shell of Co. Except in high-spin d⁵ and octahedral d³, the missing orbital term can change its couplings by up to a factor of three, or even their sign."], "structure_in_HSE06": {"in_words": "One Co lies between the sites, with 10 Si at 2.42 to 2.74 Å.", "atoms_as_element_x_y_z_spin": ["Co 0.00 0.00 0.00 1.81", "Si -1.40 -1.40 1.40 0.03", "Si 1.40 -1.39 -1.40 0.03", "Si 1.40 1.41 1.40 0.03", "Si -1.40 1.41 -1.40 0.03", "Si 0.00 -2.74 0.00 -0.01", "Si -2.74 0.00 0.00 -0.01", "Si 0.00 0.00 2.74 -0.01", "Si 2.74 0.00 0.00 -0.01", "Si 0.00 0.00 -2.74 -0.01", "Si 0.00 2.74 0.00 -0.01"]}, "spin_on_all_atoms_by_element": {"HSE06": {"Co": 1.81, "Si": 0.19}, "DD-PBE0": {"Co": 1.59, "Si": 0.4}, "r²SCAN": {"Co": 1.64, "Si": 0.36}, "PBEsol": {"Co": 1.3, "Si": 0.7}, "PBEsol on the mesh": {"Co": 1.33, "Si": 0.67}}, "isotopes": {"⁵⁹Co": {"I": "7/2", "γ/2π_MHz/T": 10.077, "Q_barn": 0.42, "natural_abundance_percent": 100.0, "tests_on_radicals": {"with pure d spin": {"all_electron_a_in_HSE06_MHz": -307, "VASP's_error_percent": {"HSE06": 6, "r²SCAN": 34, "PBEsol": 7}}}}, "²⁹Si": {"I": "1/2", "γ/2π_MHz/T": -8.465, "natural_abundance_percent": 4.6832, "tests_on_radicals": {"with s-like spin": {"all_electron_a_in_HSE06_MHz": -416, "VASP's_error_percent": {"HSE06": 1, "r²SCAN": -5, "PBEsol": 2}}, "with pure p spin": {"all_electron_a_in_HSE06_MHz": -145, "VASP's_error_percent": {"HSE06": 3, "r²SCAN": -15, "PBEsol": 8}}, "VASP's_error_in_b_in_HSE06_percent": -1}}}, "about_the_shells": "No symmetry was imposed on the runs. The approximate point group has those of the crystal's operations that keep the nearby atoms within 0.07 Å (0.2 Å in a flexible network, if its bonds match), and the main spins and their couplings within 15%, in HSE06 or on a mesh if one was run. Spins and tensors are averaged over it, since the supercell and its k-point often have less symmetry than the defect. Where they split like nuclei by more than that, the group found is too low. A shell is the nuclei of one element that lie about as far from the defect's middle and whose principal values match within about 5% of the largest, by symmetry or by chance. Its values are their mean, and its place, neighbours and axis are those of one of them. Only the defect's own atoms, those with the most spin and the most strongly coupled are given, and none that lies nearly as close to the defect's image in the next cell. The values are for one frozen structure, whose spin can be gathered on fewer atoms than ESR finds. A real centre that hops or tunnels between like distortions shows their average, and one on another of the host's sites may differ.", "approximate_point_group": "Td", "shells": [{"nucleus": "⁵⁹Co", "count": 1, "role": "the defect's own and the one with the most spin in HSE06", "place_Å": "0.00 0.00 0.00", "neighbours": "10 Si at 2.42 to 2.74 Å", "spin_on_each_atom": {"HSE06": 1.807, "DD-PBE0": 1.595, "r²SCAN": 1.637, "PBEsol": 1.3, "PBEsol on the mesh": 1.331}, "spin_in_its_sphere_in_HSE06": {"s": 0.009, "p": 0.009, "d": 1.795}, "isotropic_a_MHz": {"HSE06": -123, "DD-PBE0": -108, "r²SCAN": -92.0, "PBEsol": -88.8, "PBEsol on the mesh": -87.4}, "core's_part_of_a_in_HSE06_MHz": -229, "axial_b_MHz": {"HSE06": 0.0, "DD-PBE0": 0.0, "r²SCAN": 0.0, "PBEsol": 0.0, "PBEsol on the mesh": 0.0}, "principal_values_in_HSE06_MHz": [-123, -123, -123], "quadrupole_coupling_eQVzz/h_MHz": {"HSE06": 0.0, "DD-PBE0": 0.0, "r²SCAN": 0.0, "PBEsol": 0.0, "PBEsol on the mesh": 0.0}}, {"nucleus": "²⁹Si", "count": 6, "place_Å": "-2.74 0.00 0.00", "from_the_nearest_atom_with_the_most_spin_Å": 2.74, "neighbours": "4 Si at 2.36 to 2.39 Å and 1 Co at 2.74 Å", "spin_on_each_atom": {"HSE06": -0.008, "DD-PBE0": 0.001, "r²SCAN": -0.004, "PBEsol": 0.011, "PBEsol on the mesh": 0.011}, "spin_in_its_sphere_in_HSE06": {"s": 0.001, "p": -0.005, "d": 0.002}, "isotropic_a_MHz": {"HSE06": -7.59, "DD-PBE0": -7.85, "r²SCAN": -7.21, "PBEsol": -6.53, "PBEsol on the mesh": -8.28}, "axial_b_MHz": {"HSE06": -0.7, "DD-PBE0": -1.3, "r²SCAN": -1.17, "PBEsol": -1.87, "PBEsol on the mesh": -1.68}, "principal_values_in_HSE06_MHz": [-8.99, -7.55, -6.24]}, {"nucleus": "²⁹Si", "count": 4, "place_Å": "1.40 -1.39 -1.40", "from_the_nearest_atom_with_the_most_spin_Å": 2.43, "neighbours": "4 Si at 2.35 to 2.39 Å and 1 Co at 2.43 Å", "spin_on_each_atom": {"HSE06": 0.033, "DD-PBE0": 0.044, "r²SCAN": 0.048, "PBEsol": 0.051, "PBEsol on the mesh": 0.047}, "spin_in_its_sphere_in_HSE06": {"s": 0.002, "p": 0.019, "d": -0.003}, "isotropic_a_MHz": {"HSE06": -6.26, "DD-PBE0": -4.98, "r²SCAN": -11.5, "PBEsol": -4.07, "PBEsol on the mesh": -4.05}, "axial_b_MHz": {"HSE06": 1.06, "DD-PBE0": 1.7, "r²SCAN": 1.78, "PBEsol": 2.11, "PBEsol on the mesh": 1.93}, "principal_values_in_HSE06_MHz": [-7.33, -7.33, -4.14], "axis_of_b_in_HSE06": "0.58 -0.58 -0.58"}, {"nucleus": "²⁹Si", "count": 12, "place_Å": "-4.08 -1.37 -1.37", "from_the_nearest_atom_with_the_most_spin_Å": 4.52, "neighbours": "4 Si at 2.35 to 2.36 Å", "spin_on_each_atom": {"HSE06": 0.006, "DD-PBE0": 0.009, "r²SCAN": 0.009, "PBEsol": 0.012, "PBEsol on the mesh": 0.012}, "spin_in_its_sphere_in_HSE06": {"s": 0.001, "p": 0.002}, "isotropic_a_MHz": {"HSE06": -3.63, "DD-PBE0": -3.62, "r²SCAN": -4.1, "PBEsol": -3.08, "PBEsol on the mesh": -4.11}, "axial_b_MHz": {"HSE06": -0.5, "DD-PBE0": -0.74, "r²SCAN": -0.7, "PBEsol": -0.99, "PBEsol on the mesh": -0.87}, "principal_values_in_HSE06_MHz": [-4.62, -3.2, -3.07], "axis_of_b_in_HSE06": "0.68 0.52 0.52"}, {"nucleus": "²⁹Si", "count": 4, "place_Å": "-2.75 2.76 -2.76", "from_the_nearest_atom_with_the_most_spin_Å": 4.78, "neighbours": "4 Si at 2.35 to 2.36 Å", "spin_on_each_atom": {"HSE06": -0.002, "DD-PBE0": -0.001, "r²SCAN": -0.002, "PBEsol": 0.002, "PBEsol on the mesh": 0.001}, "spin_in_its_sphere_in_HSE06": {"s": -0.001, "p": -0.001}, "isotropic_a_MHz": {"HSE06": 2.61, "DD-PBE0": 2.63, "r²SCAN": 2.65, "PBEsol": 2.67, "PBEsol on the mesh": 2.36}, "axial_b_MHz": {"HSE06": 0.04, "DD-PBE0": 0.01, "r²SCAN": 0.03, "PBEsol": 0.0, "PBEsol on the mesh": 0.04}, "principal_values_in_HSE06_MHz": [2.69, 2.57, 2.57]}, {"nucleus": "²⁹Si", "count": 4, "place_Å": "-2.73 2.73 2.73", "from_the_nearest_atom_with_the_most_spin_Å": 4.73, "neighbours": "4 Si at 2.35 to 2.36 Å", "spin_on_each_atom": {"HSE06": -0.001, "DD-PBE0": -0.001, "r²SCAN": -0.002, "PBEsol": -0.001, "PBEsol on the mesh": -0.001}, "isotropic_a_MHz": {"HSE06": 0.47, "DD-PBE0": 0.56, "r²SCAN": 0.69, "PBEsol": 0.65, "PBEsol on the mesh": 0.64}, "axial_b_MHz": {"HSE06": -0.15, "DD-PBE0": -0.14, "r²SCAN": -0.15, "PBEsol": -0.08, "PBEsol on the mesh": -0.09}, "principal_values_in_HSE06_MHz": [0.62, 0.62, 0.16], "axis_of_b_in_HSE06": "0.58 -0.58 -0.58"}], "agreement_between_methods": {"about": "Each is against HSE06. The overlap is 1 − Σ|s − s′|/Σ(|s| + |s′|) over all atoms, and is 1 where their spins are the same. The counts and the mean are over the shells above that have a principal value of 5 MHz or more in HSE06, and the mean is of the changes' sizes, in the principal value whose axis lies nearest to that of HSE06's largest.", "DD-PBE0": {"overlap_of_the_atoms'_spins": 0.9, "shells_with_the_same_sign_of_a": "3 of 3", "same_strongest_shell": true, "mean_change_in_the_largest_principal_value_percent": 12}, "r²SCAN": {"overlap_of_the_atoms'_spins": 0.92, "shells_with_the_same_sign_of_a": "3 of 3", "same_strongest_shell": true, "mean_change_in_the_largest_principal_value_percent": 38}, "PBEsol": {"overlap_of_the_atoms'_spins": 0.75, "shells_with_the_same_sign_of_a": "3 of 3", "same_strongest_shell": true, "mean_change_in_the_largest_principal_value_percent": 19}}, "host_crystal": {"space_group": "Fd-3m", "primitive_cell_Å": ["0.0000 2.7221 -2.7221", "-2.7221 -2.7221 0.0000", "0.0000 2.7221 2.7221"], "supercell_matrix": [[-3, -6, -3], [-3, 0, 3], [-3, 0, -3]], "nearest_image_Å": 16.3}, "run_times": ["a rough start in PBEsol or PBEsol+U, an HSE06 relaxation, and the couplings in HSE06 and then in the three other methods, and in PBEsol on a mesh, in VASP (217 atoms): 23,225 s on 32 vCPUs (AMD EPYC)."]}